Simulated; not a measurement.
{"formula": "Cr4ZnC2As", "space_group": "P-6m2", "property": "electric field gradients and quadrupole couplings", "method": {"name": "r²SCAN", "program": "dft", "known_error": "In our tests on 74 crystals, none a known magnet or with a U, 83 quadrupole couplings lay typically 10% from the measured ones, but small ones can be far off, and in four salts with nearly degenerate d orbitals Fe's Mössbauer splittings were mostly 1.6 to 3 times too large."}, "notes": ["The gradients are for atoms at rest. Vzz is the tensor's principal value of largest size. A coupling is the size of eQVzz/h, for the isotope's tabulated quadrupole moment Q (Stone, IAEA, INDC(NDS)-0833, 2021). A site's number counts its element's sites in the structure's order.", "The gradients are those of the magnetic state, whose order, uneven filling of the orbitals or slight distortion can give a site a gradient or an asymmetry that the structure's symmetry forbids. Where it makes a site's atoms differ, the largest is given. An NQR line leaves out the hyperfine field of that order, which would split it.", "The remaining notes are on the crystal's structure and ground state.", "r²SCAN puts the magnetic metals Cr, Fe and Co too low in energy beside many of their compounds, so one that has been made can seem unstable, most of all where that element is among its competing phases.", "r²SCAN can give a metal moments that are too large, or that the real one lacks, and can choose the wrong order."], "caution": "Some of these results are doubtful; see the notes after them.", "values": {"sites": {"Cr1": {"Vzz_1e21_V_per_m2": 0.51, "asymmetry": 0.0, "isotope": "53Cr", "quadrupole_coupling_size_MHz": 1.83, "highest_NQR_line_MHz": 0.916}, "Cr2": {"Vzz_1e21_V_per_m2": 2.4, "asymmetry": 0.0, "isotope": "53Cr", "quadrupole_coupling_size_MHz": 8.72, "highest_NQR_line_MHz": 4.36}, "Zn": {"Vzz_1e21_V_per_m2": -11.5, "asymmetry": 0.0, "isotope": "67Zn", "quadrupole_coupling_size_MHz": 34.0, "highest_NQR_line_MHz": 10.2}, "C": {"Vzz_1e21_V_per_m2": 0.17, "asymmetry": 0.0}, "As": {"Vzz_1e21_V_per_m2": -12.1, "asymmetry": 0.0, "Vzz_axis": "along c", "isotope": "75As", "quadrupole_coupling_size_MHz": 91.1, "highest_NQR_line_MHz": 45.5}}}, "structure": {"cell": {"a": 3.048, "c": 11.968}, "sites": [["Cr", "2g", 0, 0, 0.3458], ["Cr", "2h", "1/3", "2/3", 0.1764], ["Zn", "1a", 0, 0, 0], ["C", "2i", "2/3", "1/3", 0.26], ["As", "1d", "1/3", "2/3", 0.5]], "relaxed_in": "r²SCAN", "starting_structure": "a calculated one from the Open Quantum Materials Database"}, "ground_state": {"method": "r²SCAN", "program": "dft", "energy_above_hull_meV_per_atom": 102, "magnetic_order": "antiferromagnetic"}, "notes_on_the_results": {"notes": ["By Löwdin's projections, As's p orbital along the axis of Vzz holds 1.35 electrons, and the two across it 1.15 each on average. These counts move charge from anions to cations, so they compare only between sites with like neighbours, and to about 0.03 electron. In our tests an imbalance of under 0.2 electron followed the gradient poorly.", "At Cr1, Cr2, Zn and C, a coarser mesh of k-points may change the gradient by up to a quarter, or by 0.04 × 10²¹ V/m² where it is small."]}, "run_times": {"this_property": ["r²SCAN single point with electric field gradients, 2 runs (16 atoms, spin-polarised): 30 s (768 k-points) and 47 s (1,323 k-points) on 16 vCPUs (AMD EPYC).", "r²SCAN single point (16 atoms, 867 k-points, spin-polarised): 42 s on 16 vCPUs (AMD EPYC).", "Together these used 32 vCPU-minutes."]}}